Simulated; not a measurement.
{"formula": "In4SeS5", "space_group": "Pmmn", "property": "Seebeck coefficient against doping and temperature", "of": {"carriers": "holes"}, "method": {"name": "Boltzmann equation at a constant relaxation time, on r²SCAN's bands with spin–orbit coupling and without rVV10", "program": "The DFT code and BoltzTraP2 26.3.1", "known_error": "In our tests on 18 doped crystals with gaps under 1 eV in r²SCAN, it missed 76 measured coefficients by 24 μV/K in the median, and nine in ten by under 100. Our checks add no k-points between the lines that a note describes, so a value can occasionally be off by several times what they show, above all where many bands cross near an edge, as in a supercell."}, "notes": ["Each mass is that of one parabolic band with as many holes and the same conductivity or Seebeck coefficient. Those are of the holes alone, and count the undoped crystal's own among them.", "The values without an axis are for grains of all orientations side by side.", "While one sign of carrier conducts, the coefficient depends on how the relaxation time changes with energy, and not on its length. The second set of values has scattering in proportion to the density of states, which in doped crystals missed measurements by more, nearly always falling short, and sometimes had the wrong sign.", "The highest power factor is sought among the dopings of 10¹⁷ to 10²¹ per cm³ that give the coefficient the carriers' own sign, and leave the Fermi level within 0.5 eV of the gap.", "Doping only moves the Fermi level in the static crystal's bands, which is crude at 10²¹ per cm³. Phonon drag and polarons are left out, and whether the crystal can be so doped or so heated isn't calculated."], "caution": "Some of these results are doubtful; see the notes after them.", "values": {"net_doping_per_cm3": [1e+18, 1e+19, 1e+20, 1e+21], "seebeck_coefficient_microvolt_per_K": {"300 K": [566, 369, 187, 74], "600 K": [678, 483, 290, 125], "900 K": [47, 524, 344, 161]}, "seebeck_coefficient_with_scattering_by_density_of_states_microvolt_per_K": {"300 K": [501, 305, 123, 6], "600 K": [497, 405, 213, 59], "900 K": [-503, -49, 265, 103]}, "seebeck_coefficient_by_axis_microvolt_per_K": {"a": {"300 K": [null, null, 205, 41], "600 K": [665, 477, 281, 107], "900 K": [-372, 464, 346, 172]}, "b": {"300 K": [553, 356, 174, 62], "600 K": [660, 463, 270, 106], "900 K": [223, 509, 322, 138]}, "c": {"300 K": [632, 435, 249, 107], "600 K": [741, 546, 350, 166], "900 K": [34, 570, 392, 197]}}, "conductivity_over_relaxation_time_1e18_per_ohm_m_s": {"300 K": [0.028, 0.28, 2.5, 16], "600 K": [0.019, 0.19, 1.8, 14], "900 K": [0.033, 0.14, 1.4, 12]}, "conductivity_over_relaxation_time_by_axis_1e18_per_ohm_m_s": {"a": {"300 K": [null, null, 0.54, 3.3], "600 K": [0.0039, 0.039, 0.38, 2.6], "900 K": [0.019, 0.031, 0.28, 2.3]}, "b": {"300 K": [0.069, 0.67, 5.8, 31], "600 K": [0.04, 0.4, 3.7, 25], "900 K": [0.048, 0.27, 2.6, 20]}, "c": {"300 K": [0.011, 0.11, 1.2, 14], "600 K": [0.012, 0.12, 1.3, 13], "900 K": [0.03, 0.12, 1.2, 12]}}, "undoped_seebeck_coefficient_microvolt_per_K": {"600 K": -539, "900 K": -374}, "undoped_seebeck_coefficient_with_scattering_by_density_of_states_microvolt_per_K": {"600 K": -658, "900 K": -421}, "undoped_seebeck_coefficient_by_axis_microvolt_per_K": {"a": {"600 K": -679, "900 K": -465}, "b": {"600 K": -396, "900 K": -300}, "c": {"600 K": -587, "900 K": -377}}, "undoped_conductivity_over_relaxation_time_1e18_per_ohm_m_s": {"600 K": 0.0022, "900 K": 0.058}, "undoped_conductivity_over_relaxation_time_by_axis_1e18_per_ohm_m_s": {"a": {"600 K": 0.0019, "900 K": 0.052}, "b": {"600 K": 0.0026, "900 K": 0.066}, "c": {"600 K": 0.0021, "900 K": 0.056}}, "undoped_carriers_of_each_sign_per_cm3": {"600 K": 1.2e+16, "900 K": 3.5e+17}, "fermi_level_below_the_valence_band_top_eV": {"300 K": [-0.11, -0.05, 0.02, 0.13], "600 K": [-0.29, -0.17, -0.05, 0.11], "900 K": [-0.49, -0.32, -0.13, 0.07]}, "conductivity_mass_in_electron_masses": {"300 K": [1.0, 1.0, 1.1, 1.8], "600 K": [1.5, 1.5, 1.6, 2.1], "900 K": [2.0, 2.0, 2.0, 2.4]}, "seebeck_mass_in_electron_masses": {"300 K": [1.8, 1.8, 1.9, 2.5], "600 K": [2.1, 2.1, 2.2, 2.4], "900 K": [2.2, 2.2, 2.2, 2.3]}, "highest_power_factor_over_relaxation_time_1e10_W_per_m_K2_s": {"300 K": 9.4, "600 K": 22, "900 K": 30}, "doping_at_that_power_factor_per_cm3": {"300 K": 2e+20, "600 K": 6e+20, "900 K": 8e+20}, "seebeck_coefficient_at_that_power_factor_microvolt_per_K": {"300 K": 132, "600 K": 159, "900 K": 176}, "gap_of_these_bands_eV": 0.82}, "structure": {"origin_choice": 2, "cell": {"a": 7.76, "b": 10.235, "c": 6.12}, "sites": [["In", "4e", 0.25, 0.5095, 0.0135], ["In", "4f", 0.0015, 0.25, 0.5058], ["Se", "2a", 0.25, 0.25, 0.7854], ["S", "2b", 0.25, 0.75, 0.2382], ["S", "8g", 0.004, 0.5639, 0.7522]], "relaxed_in": "r²SCAN+rVV10", "starting_structure": "a calculated one from the Alexandria database"}, "ground_state": {"method": "r²SCAN+rVV10", "program": "dft", "energy_above_hull_meV_per_atom": 69, "magnetic_order": "none"}, "notes_on_the_results": {"notes": ["The undoped crystal's own electrons and holes change the coefficient by 10 μV/K or more up to 10¹⁹ per cm³ at 900 K, and the second set's often at heavier doping and lower temperature too. Those values hang on the gap, and on giving electrons and holes the same relaxation time. r²SCAN usually makes a gap too narrow. HSE06 gives these bands a gap of 1.27 eV.", "The bands have a gap of 0.82 eV, against a gap of 0.82 eV without spin–orbit coupling.", "Within 0.3 eV of their top, the valence bands have maxima at Γ (one valley).", "The sums count the calculated bands' states within 1.2 eV of the band edges, with BoltzTraP2's limit on the Fermi function's argument (fd._FD_XMAX) set to 60. For the second set, our script finds the mean squared velocity at each energy in bins of 0.005 meV, on up to eight randomly shifted k-meshes.", "BoltzTraP2 interpolated the bands from 590 k-points that symmetry leaves distinct, and misses further points near the edges by about 2 meV. The crystal's lattice planes lie up to 10.2 Å apart, so each k-point near a band edge was put on a line of 16 across the zone, at right angles to those planes. As a check, the sums were repeated with lines of half as many, and with a Fourier series that is smoother from one line to the next, each time with other random shifts. That changes the given tables of Seebeck coefficients and conductivities by 4% or less, with a coefficient's size taken as at least 86 μV/K and at most 500. Any that it changes by over 5%, or doesn't give, is null, as is an axis's coefficient wherever its conductivity is. So is any mass or power factor that rests on one, or itself changes by over 10%, or whose best doping isn't settled.", "The undoped values hang on the gap, and the coefficient above all on the assumption that electrons and holes have the same relaxation time. At 600 K they hold only for a perfect crystal, since a real one's defects can outnumber so few carriers. At 300 K so few carriers cross the gap that they aren't given.", "The remaining notes are on the crystal's structure and ground state.", "At its size, the gap in r²SCAN+rVV10 is typically 20 to 40% too narrow, by our tests, and can be under half the real one."]}, "run_times": {"this_property": ["r²SCAN single point, 2 runs (20 atoms): 10 s (24 k-points) and 25 s (72 k-points) on 4 vCPUs (Intel Xeon).", "r²SCAN single point with band energies, 2 runs (20 atoms, 48 k-points): 35 s (bands at 72 k-points) and 35 s (bands at 4 k-points) on 4 vCPUs.", "r²SCAN+SOC single point with band energies, 4 runs (20 atoms, 54 k-points): from 22 s (bands at 13 k-points) to 55 s (bands at 74 k-points) on 16 vCPUs (AMD EPYC), summing to 2.7 min.", "r²SCAN+SOC single point with band energies, 3 runs (20 atoms, 54 k-points, bands at 158 k-points): 3.7 to 8.1 min each on 16 vCPUs (Intel Xeon), summing to 17 min.", "BoltzTraP2, band interpolation and Boltzmann transport, 3 runs (20 atoms, 12 bands): from 11 s to 14 s (both of those: 590 irreducible k-points) on 4 vCPUs (AMD EPYC), summing to 36 s.", "BoltzTraP2, band interpolation and search for valleys (20 atoms, 12 bands, 122 irreducible k-points): 5 s on 4 vCPUs (AMD EPYC).", "Together these used 5.3 vCPU-hours."]}}